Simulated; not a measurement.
{"formula": "Hf3Pd2Zn3", "space_group": "P-62m", "property": "relaxed structure and formation energy", "method": {"name": "r²SCAN", "program": "dft", "known_error": "On alloys and other crystals with few anions or none in our tests, it missed measured formation enthalpies by 0.05 eV per atom and volumes by 1.5% on average. Its competing phases and elements may have used any of our builds. Put on one zero, their energies agreed within 0.13 meV per atom in nine of ten, but about one magnetic run in fifty ended in another state."}, "notes": ["A learned potential took the relaxation's first steps, and DFT finished it. No distortion of lower symmetry was looked for, except any that an order of spins or orbitals brings, so the crystal may be unstable against one.", "The values with spin–orbit coupling rest on a further run, with no atom moved. All the others leave it out.", "The hull is built from a list of measured and predicted phases of these elements, in the same method. Most of those were relaxed by a learned potential and then loosely by DFT, which in a few left the potential's cell as it was.", "In our tests the cohesive energies of 22 transition metals missed by 0.4 eV per atom on average, and a compound carries its elements' errors in proportion.", "The states at the Fermi level are averaged over about 0.1 eV.", "The formation energy is relative to hcp Hf, fcc Pd (ferromagnetic in r²SCAN, unlike the real metal; the moments lower that metal by about 10 meV per Pd atom) and hcp Zn.", "Our list of phases has no other structure of this formula, so none was compared."], "values": {"formation_energy_eV_per_atom": -0.394, "energy_above_hull_meV_per_atom": 107, "cohesive_energy_eV_per_atom": 4.36, "band_gap_eV": 0.0, "states_at_fermi_level_per_eV_per_atom": 0.71, "unenhanced_sommerfeld_coefficient_mJ_per_K2_per_mol_of_atoms": 1.67, "density_g_per_cm3": 11.01, "volume_Å3_per_atom": 17.8, "magnetic_order": "none", "formation_energy_with_spin_orbit_eV_per_atom": -0.394, "band_gap_with_spin_orbit_eV": 0.0, "states_at_fermi_level_with_spin_orbit_per_eV_per_atom": 0.72, "dimensions_of_bonding": 3, "is_polar": false, "nearest_neighbours_Å": {"Zn–Zn": 2.71, "Hf–Pd": 2.72}, "neighbours": {"Hf": "4 Pd at 2.72 Å, 6 Zn (4 at 2.97 and 2 at 3.08 Å) and 2 Hf at 3.45 Å", "Pd": "6 Hf at 2.72 Å and 3 Zn at 2.74 Å", "Zn": "2 Zn at 2.71 Å, 2 Pd at 2.74 Å and 6 Hf (4 at 2.97 and 2 at 3.08 Å)"}, "shortest_distances_of_other_pairs_Å": {"Pd–Pd": 3.45}, "lowest_mixture_of_other_formulas": [{"formula": "HfPdZn", "space_group": "Cmcm", "share_of_atoms": 0.625, "formation_energy_eV_per_atom": -0.584, "structure_is_from": "OQMD"}, {"formula": "HfZn2", "space_group": "Fd-3m", "share_of_atoms": 0.25, "formation_energy_eV_per_atom": -0.288, "structure_is_from": "the Materials Project"}, {"formula": "Hf2Pd", "space_group": "I4/mmm", "share_of_atoms": 0.125, "formation_energy_eV_per_atom": -0.514, "structure_is_from": "the Materials Project"}], "energy_above_that_mixture_meV_per_atom": 107}, "structure": {"cell": {"a": 6.902, "c": 3.452}, "sites": [["Hf", "3f", 0.4035, 0, 0], ["Pd", "2d", "1/3", "2/3", 0.5], ["Zn", "3g", 0.7734, 0, 0.5]], "relaxed_in": "r²SCAN", "before_relaxation": {"source": "a calculated one from the Alexandria database", "space_group": "P-62m", "cell": {"a": 6.965, "c": 3.462}, "sites": [["Hf", "3f", 0.4053, 0, 0], ["Pd", "2d", "1/3", "2/3", 0.5], ["Zn", "3g", 0.7741, 0, 0.5]]}}, "notes_on_the_results": {"notes": ["No lower state came from starting with parallel or opposed spins."]}, "run_times": {"relaxation_and_ground_state": ["The learned potential PET-MAD, first guess at the structure, which DFT may not use (8 atoms): 14 s on 4 vCPUs (AMD EPYC).", "r²SCAN single point, 9 runs: from 12 s (8 atoms, 250 k-points, light settings) to 59 s (16 atoms, 5×5×5 k-mesh, spin-polarised, light settings) on 4 vCPUs (Intel Xeon), summing to 4.7 min.", "r²SCAN single point, 3 runs (16 atoms, 180 k-points, spin-polarised, light settings): 31 to 50 s each on 16 vCPUs, summing to 2.0 min.", "r²SCAN relaxation (8 atoms, 297 k-points, 5 steps): 40 s on 4 vCPUs (Intel Xeon).", "r²SCAN single point with band energies (8 atoms, 432 k-points, bands at 158 k-points): 77 s on 4 vCPUs (Intel Xeon).", "r²SCAN single point with density of states (8 atoms, 225 k-points, 1,800-point k-mesh for the density of states): 49 s on 4 vCPUs (Intel Xeon).", "r²SCAN+SOC single point with density of states (8 atoms, 225 k-points, 1,800-point k-mesh for the density of states): 24 s on 16 vCPUs (Intel Xeon).", "Together these used 69 vCPU-minutes."]}}